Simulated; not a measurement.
{"formula": "YbNiGe", "space_group": "Pnma", "property": "orbital make-up of the electronic states", "method": {"name": "r²SCAN, with Löwdin's projections of the states", "program": "our DFT code", "known_error": "In our tests on 61 crystals, our DFT code and VASP agreed within 0.05 eV on a centre and 1 point on a share nine times in ten, but another choice of orbitals often changes a share by 10 to 60% of itself, and typically moves a centre by 0.1 eV, or by 0.3 for an early metal's d and 0.7 for a metal's p."}, "notes": ["Our DFT code projects the states on free atoms' orbitals, made orthogonal by Löwdin's method, and our own script averages over energy, so counts and shares are approximate.", "A shell's centre is the mean energy of the middle 80% of its filled states, over all its element's atoms, and its marks are the means around their 10% and 90% points. Its count includes its share of the bonds, so a formally empty shell has one too.", "Energies are from the Fermi level, and states are counted down to −12 eV, or −17 for Yb 5d, Ge 4s and Ge 4p. A shell may have gaps between its marks, so its centre is a mean and needn't be a level. Weight in a distant band can pull a mark far out, and the centre too.", "Densities of states are of both spins, and are converged to about 5%, except beside narrow peaks and in dips. Those at the Fermi level are averaged over about 0.1 eV, so beside a steep edge they take in its tail.", "The rest of the states lies in shells that aren't named, such as most elements' outer s, or in no orbital, as between the atoms. Most metals' empty p shells aren't projected on, so their neighbours' counts and shares take in part of that weight.", "The d shell of Yb is wide enough to take in part of the neighbours' states, so its weight in the filled states and at the Fermi level can be too high.", "These states are calculated without spin–orbit coupling, which would split Yb 4f.", "The remaining notes are on the crystal's structure and ground state.", "r²SCAN binds trivalent Yb too weakly, by about 0.6 eV for each Yb atom beyond its usual error, and divalent YbCl₂ by 0.4, in our tests against measurement. It also puts Yb's filled 4f levels too high, which narrows the gap of a compound of divalent Yb or closes it."], "caution": "The crystal's structure or ground state is in some doubt; see the notes after the results.", "values": {"filled_shells": {"Yb 5d": {"electrons_per_atom": 2.1, "centre_eV": -3.56, "lower_mark_eV": -9.0, "upper_mark_eV": -0.5}, "Yb 4f": {"electrons_per_atom": 13.6, "centre_eV": -0.36, "lower_mark_eV": -0.5, "upper_mark_eV": -0.3}, "Ni 3d": {"electrons_per_atom": 8.8, "centre_eV": -1.84, "lower_mark_eV": -3.0, "upper_mark_eV": -0.8}, "Ge 4s": {"electrons_per_atom": 1.2, "centre_eV": -8.92, "lower_mark_eV": -10.0, "upper_mark_eV": -5.6}, "Ge 4p": {"electrons_per_atom": 3.0, "centre_eV": -2.87, "lower_mark_eV": -4.7, "upper_mark_eV": -0.6}}, "states_at_the_fermi_level_per_eV_per_atom": 1.08, "mean_states_per_eV_per_atom_in_ranges_from_the_fermi_level": {"−1.5 to 0 eV": 3.83, "−0.3 to 0 eV": 4.12, "0 to 0.3 eV": 0.78, "0 to 1.5 eV": 0.42}, "shares_at_the_fermi_level_percent": {"Yb 4f": 44, "Ni 3d": 20, "Ge 4p": 18, "Yb 5d": 14, "Ge 4s": 1, "the rest": 4}, "states_at_the_fermi_level_per_eV_per_atom_of_its_element": {"Yb 5d": 0.44, "Yb 4f": 1.43, "Ni 3d": 0.64, "Ge 4s": 0.029, "Ge 4p": 0.59}}, "structure": {"cell": {"a": 6.888, "b": 4.216, "c": 7.095}, "sites": [["Yb", "4c", 0.0089, 0.25, 0.1992], ["Ni", "4c", 0.3145, 0.25, 0.9165], ["Ge", "4c", 0.1919, 0.25, 0.589]], "relaxed_in": "r²SCAN", "starting_structure": "a calculated one from the Materials Project"}, "ground_state": {"method": "r²SCAN", "program": "our DFT code", "energy_above_hull_meV_per_atom": 0, "magnetic_order": "none"}, "notes_on_the_results": {"notes": ["Within 1.5 eV of the Fermi level the density of states, per eV and atom and averaged over about 0.1 eV, is highest (16.75) at −0.35 eV. It stays above half of that from −0.47 to −0.23 eV. Within 1.5 eV of the Fermi level it is lowest (0.15) at the upper end of that range.", "The remaining notes are on the crystal's structure and ground state.", "Learned potentials relaxed some other structures of this formula and put them higher, and DFT didn't calculate them, so one may still be lower.", "Spin–orbit coupling takes the ground state's density of states at the Fermi level from 1.08 to 1.83 per eV per atom. So large a change may come from a sharp peak, and is then unreliable."]}, "run_times": {"this_property": ["Our DFT code, r²SCAN single point with density of states (12 atoms, 225 k-points, 1,600-point k-mesh for the density of states): 64 s on 16 vCPUs (AMD EPYC)."]}}